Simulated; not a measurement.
{"formula": "BaLaAuTe2S", "space_group": "Cmcm", "property": "Seebeck coefficient against doping and temperature", "of": {"carriers": "holes"}, "method": {"name": "Boltzmann equation at a constant relaxation time, on HSE06's bands with spin–orbit coupling, as our own script fitted them to its levels and r²SCAN's", "program": "The DFT code and BoltzTraP2 26.3.1", "known_error": "In our only tests with gaps over 1 eV in r²SCAN, on three oxides and TiCoSb, whose gaps reach 2.2 eV, it fell short of all 14 measured coefficients, typically by a third."}, "notes": ["BoltzTraP2 interpolated the bands from 200 k-points that symmetry leaves distinct, and misses further points near the edges by about 2 meV.", "Each mass is that of one parabolic band with as many holes and the same conductivity or Seebeck coefficient.", "The values without an axis are for grains of all orientations side by side.", "While one sign of carrier conducts, the coefficient depends on how the relaxation time changes with energy, and not on its length. The second set of values has scattering in proportion to the density of states, which in doped crystals missed measurements by more, nearly always falling short, and sometimes had the wrong sign.", "Doping only moves the Fermi level in the static crystal's bands, which is crude at 10²¹ per cm³. Phonon drag and polarons are left out, and whether the crystal can be so doped or so heated isn't calculated.", "The remaining notes are on the crystal's structure and ground state.", "Without spin–orbit coupling, a narrow gap in r²SCAN+rVV10 of a compound of Sb, Te, Hg or Tl can be too wide as well as too narrow."], "caution": "Some of these results are doubtful; see the notes after them.", "structure": {"cell": {"a": 4.458, "b": 14.866, "c": 10.985}, "sites": [["Ba", "4c", 0, 0.2761, 0.25], ["La", "4a", 0, 0, 0], ["Au", "4c", 0, 0.5256, 0.25], ["Te", "8f", 0, 0.3507, 0.5624], ["S", "4c", 0, 0.931, 0.25]], "relaxed_in": "r²SCAN+rVV10", "starting_structure": "a calculated one from the Open Quantum Materials Database"}, "values": {"seebeck_coefficient_microvolt_per_K": null}, "ground_state": {"method": "r²SCAN+rVV10", "program": "dft", "energy_above_hull_meV_per_atom": 52, "magnetic_order": "none"}, "notes_on_the_results": {"notes": ["The fit to HSE06's levels misses by more than our check allows. So the figures are only a guide, and aren't counted as this crystal's values.", "The bands are r²SCAN's, corrected by a fit to HSE06's own levels at 60 k-points. Near the edges the fit misses a point that is left out of it by about 30 meV, on average.", "The bands have a gap of 1.32 eV, against a gap of 1.03 eV in r²SCAN with spin–orbit coupling. HSE06 places f bands only roughly, so these results would be unreliable if the narrow f bands of La lay near a band edge, which this calculation doesn't tell.", "Within 0.3 eV of their top, the valence bands have maxima at Γ (one valley) and at Γ (one valley, 0.15 eV lower). Near the conduction band's bottom the fit misses one of HSE06's own levels by 73 meV.", "The undoped values hang on the gap, and the coefficient above all on the assumption that electrons and holes have the same relaxation time. At 600 and 900 K they hold only for a perfect crystal, since a real one's defects can outnumber so few carriers. At 600 K the coefficient can be tens of μV/K off, since the sums count no state over 18 kT from the Fermi level. At 300 K the gap is too wide for the sums to give them.", "The highest power factor is sought among the dopings of 10¹⁷ to 10²¹ per cm³ that give the coefficient the carriers' own sign, and leave the Fermi level within 0.5 eV of the gap. At 300 K its coefficient is under 100 μV/K in size, so the carriers' own conduction of heat would leave a poor thermoelectric."]}, "run_times": {"this_property": ["r²SCAN single point, 2 runs (12 atoms): 11 s (45 k-points) and 23 s (120 k-points) on 4 vCPUs (AMD EPYC).", "r²SCAN single point with band energies (12 atoms, 45 k-points, bands at 62 k-points): 11 s on 16 vCPUs (AMD EPYC).", "r²SCAN single point with band energies (12 atoms, 45 k-points, bands at 18 k-points): 22 s on 4 vCPUs (AMD EPYC).", "r²SCAN+SOC single point with band energies, 6 runs (12 atoms, 45 k-points): from 20 s (bands at 6 k-points) to 82 s (bands at 60 k-points) on 16 vCPUs, summing to 3.6 min.", "Gaussian-process model of a hybrid's correction to the bands, 5 runs: 2 to 4 s each on 4 vCPUs (Intel Xeon), summing to 14 s.", "HSE06+SOC single point with band energies, 5 runs (12 atoms, 12 k-points, light settings): from 96 s to 2.0 min (both of those: bands at 9 k-points) on 32 vCPUs (Intel Xeon), summing to 8.9 min.", "BoltzTraP2, band interpolation and Boltzmann transport (12 atoms, 9 bands, 200 irreducible k-points): 13 s on 4 vCPUs (Intel Xeon).", "BoltzTraP2, band interpolation and search for valleys (12 atoms, 9 bands, 200 irreducible k-points): 12 s on 4 vCPUs (Intel Xeon).", "Together these used 5.9 vCPU-hours."]}}